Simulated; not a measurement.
{"formula": "CsPt2S3", "space_group": "R-3m", "property": "band gap", "method": {"name": "HSE06, without phonons or spin–orbit coupling, but for the values that name the coupling", "program": "dft", "known_error": "In our tests on nine compounds of Pd, Pt or Ir without moments, none an oxide, fluoride or chloride, HSE06 missed the measured gap by 0.3 eV on average, either way."}, "notes": ["HSE06's band edges were sought on its k-mesh, at points where the ground state's bands lie at or near their edges, and where its own levels pointed to a narrower gap. So a place that symmetry doesn't fix is usually taken from those bands, and is only rough.", "The change that spin–orbit coupling makes to the gap is from HSE06 made self-consistent with it.", "Coordinates of k are in the reciprocal axes of the conventional cell."], "values": {"band_gap_eV": 2.18, "gap_type": "indirect, but nearly direct", "valence_top_at": "near k = (0.23, 0.23, 1.5)", "conduction_bottom_at": "zone-boundary point k = (0, 0.5, 1)", "least_direct_gap_eV": 2.2, "least_direct_gap_at": "zone-boundary point k = (0, 0.5, 1)", "band_gap_with_spin_orbit_eV": 2.07, "gap_type_with_spin_orbit": "direct, or nearly so", "least_direct_gap_with_spin_orbit_eV": 2.07}, "structure": {"cell": {"a": 7.068, "c": 20.989}, "sites": [["Cs", "6c", 0, 0, 0.1944], ["Pt", "3a", 0, 0, 0], ["Pt", "9e", 0.5, 0, 0], ["S", "18h", 0.1627, 0.8373, 0.6104]], "relaxed_in": "r²SCAN+rVV10", "starting_structure": "a calculated one, made by putting other elements into a structure from the Materials Project or the Crystallography Open Database and relaxing it with the learned potential PET-OMat"}, "ground_state": {"method": "r²SCAN+rVV10", "program": "dft", "energy_above_hull_meV_per_atom": 0, "band_gap_eV": 1.43, "band_gap_with_spin_orbit_eV": 1.32, "magnetic_order": "none"}, "notes_on_the_results": {"notes": ["At their nearest, the two edges' k-points lie 0.30 Å⁻¹ apart."]}, "run_times": {"this_property": ["HSE06 single point with band energies, 2 runs (12 atoms, bands at 1 k-point): 14 s (16 k-points) and 37 s (4×4×4 k-mesh) on 16 vCPUs (AMD EPYC).", "HSE06+SOC single point with band energies (12 atoms, 16 k-points, bands at 1 k-point): 1.9 min on 16 vCPUs (Intel Xeon).", "Together these used 44 vCPU-minutes."]}}